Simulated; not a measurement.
{"material": "amorphous Hf₀.₈Si₀.₂O₂ on monolayer WSe₂", "family": "amorphous insulators on monolayer channels", "design": {"channel": "WSe2", "host": "Hf", "guest": "Si", "share": 0.2, "nitrogen": 0}, "what": "one periodic stack of amorphous Hf₀.₈Si₀.₂O₂ and monolayer WSe₂, with two interfaces", "formula": "Hf32W12H8O84Se24Si8", "method": "A stack is periodic, with one perfect trigonal prismatic sheet of 12 formula units between the two faces of a film of the insulator. The film was melted and quenched alone by the learned potential PET-MAD, with every mass set to 25 u, and four hydrogens on each face, which extra anions balance (two H₂O in an oxide). Restraints kept it within 21 Å, the anions apart, and each hydrogen on an anion near its face. That potential, with D3's dispersion, laid the sheet on the film and set the stack's height. Then r²SCAN+rVV10 relaxed its atoms for up to about eight steps at Γ, and r²SCAN at one other k-point lined up the sheet and the film's middle by the potentials at their atoms. The insulator's edges are medians over 6 cells of the glass alone, which PET-MAD quenched and r²SCAN relaxed. They are from PBE0 with 1/ε∞ of exact exchange, in one snapshot of PET-MAD's zero-point and 300 K vibrations. The sheet is cut from the 2H crystal, as r²SCAN+rVV10 relaxes that. Its edges are the free sheet's in HSE06, each moved as spin–orbit coupling moves r²SCAN's. The code is our DFT code, but for the crystal, the spin–orbit shifts and the glass's ε∞, which are VASP's.", "check_against_measurements": {"summary": "This method failed its check, against 20 barriers for holes by photoemission on MoS₂ and WS₂ of one or more layers. A change of insulator was 1.31 eV off (root mean square), where 0.5 was allowed and predicting no change gives 1.28. The values were 1.0 eV off, and the worst, one each of TiO₂ and ZnO, 2.5 eV. Three changes of channel on silica were 0.95 eV off, against 0.57. Six conduction edges by internal photoemission were from 0.4 eV too low to 1.4 eV too high. These figures are from before hydrogen was tethered to the anions in the melt. The channel's gap, which the barrier for electrons subtracts, is unchecked, as are the density, the permittivity and the bonds.", "properties": {}}, "caveats": ["The barriers rest on the dipoles of the film's faces, which the potential and the assumed amount of hydrogen set, and the standard errors leave that out. The potential feels no long-range field, and nothing keeps a film unpolarised. So a stack's barriers are for the film's middle, between faces whose own can differ by 2 eV. An insulator that is grown on a sheet may meet it quite differently, and its screening of the sheet's gap isn't included.", "A stack has a gap if r²SCAN gives it over 0.3 eV at its one k-point. The others are averaged in, and the mean is unsound if they are the majority.", "By our own rule, a cell is partly crystallised if its cations' strongest Bragg peak is over half a perfect crystal's. Glassy ones have 0.15 to 0.4 of it, and some lie between.", "The hybrid's gaps of these glasses can miss those of real films by about 2 eV either way. Silica's is 9.9 eV against a measured 8.9 (Afanas'ev and Stesmans, 2000).", "The quick quench leaves defects in some films, such as molecules of water, or silicon with under four anions."], "this_stack": {"electron_barrier_ev": 1.607, "hole_barrier_ev": 3.229, "r2scan_gap_at_one_k_point_ev": 2.271}, "mean_of_all_stacks": {"electron_barrier_ev": 1.474, "hole_barrier_ev": 3.362, "percent_with_a_gap": 100.0}, "partly_crystallised": false, "strongest_bragg_peak_of_the_cations": 0.218, "closest_pair_across_without_hydrogen": {"atoms": "Se–O", "angstrom": 2.93}, "hydrogens_on_no_anion": 0, "oxygens_with_two_or_more_hydrogens": 0, "silicons_with_under_four_anions": 0, "quench_ps": 14.1, "structure_from_learned_potential": {"lattice_angstrom": [[11.424, 0.0, 0.0], [-5.712, 9.894, 0.0], [0.0, 0.0, 23.85]], "sites_fractional": [["W", 0.1603, 0.6801, 0.0644], ["Se", 0.8282, 0.3468, 0.9941], ["Se", 0.8275, 0.3464, 0.1336], ["W", 0.3277, 0.0135, 0.0637], ["Se", 0.9951, 0.6805, 0.9941], ["Se", 0.9936, 0.6801, 0.1338], ["W", 0.1606, 0.18, 0.063], ["Se", 0.8288, 0.8477, 0.9936], ["Se", 0.8266, 0.8456, 0.1329], ["W", 0.3282, 0.514, 0.062], ["Se", 0.9936, 0.1799, 0.9938], ["Se", 0.9947, 0.1796, 0.1335], ["W", 0.4956, 0.8464, 0.0637], ["Se", 0.1599, 0.5148, 0.9947], ["Se", 0.1621, 0.513, 0.1333], ["W", 0.4944, 0.3462, 0.0622], ["Se", 0.1611, 0.0131, 0.9941], ["Se", 0.1613, 0.0143, 0.1332], ["W", 0.6609, 0.6799, 0.0627], ["Se", 0.3271, 0.346, 0.9925], ["Se", 0.3286, 0.3482, 0.1312], ["W", 0.828, 0.0134, 0.0637], ["Se", 0.4957, 0.6814, 0.9926], ["Se", 0.4932, 0.6786, 0.1317], ["W", 0.6613, 0.1797, 0.0635], ["Se", 0.3287, 0.8449, 0.9956], ["Se", 0.3282, 0.8473, 0.1333], ["W", 0.8282, 0.5134, 0.0636], ["Se", 0.4946, 0.1782, 0.9933], ["Se", 0.4943, 0.1809, 0.1327], ["W", 0.9944, 0.8468, 0.0637], ["Se", 0.6624, 0.5134, 0.9931], ["Se", 0.6598, 0.5127, 0.1323], ["W", 0.994, 0.3462, 0.0639], ["Se", 0.6618, 0.0132, 0.9941], ["Se", 0.6614, 0.0132, 0.1335], ["Hf", 0.1284, 0.7906, 0.7063], ["O", 0.6774, 0.6003, 0.3445], ["O", 0.0745, 0.8644, 0.396], ["O", 0.9414, 0.9725, 0.3709], ["O", 0.3461, 0.0826, 0.4569], ["O", 0.3373, 0.2346, 0.3607], ["O", 0.6547, 0.8508, 0.6773], ["Hf", 0.2958, 0.7347, 0.403], ["Hf", 0.3459, 0.7956, 0.8305], ["O", 0.2293, 0.5077, 0.7653], ["Hf", 0.1614, 0.7618, 0.543], ["Hf", 0.7693, 0.7707, 0.696], ["Hf", 0.0856, 0.4665, 0.5897], ["O", 0.2711, 0.555, 0.3667], ["O", 0.9949, 0.2518, 0.3367], ["O", 0.518, 0.6152, 0.5615], ["O", 0.6107, 0.5757, 0.6768], ["O", 0.4741, 0.858, 0.7682], ["O", 0.1047, 0.7997, 0.6185], ["Hf", 0.7604, 0.9765, 0.5923], ["Si", 0.394, 0.0007, 0.4946], ["O", 0.1715, 0.3666, 0.4369], ["O", 0.8815, 0.9271, 0.5378], ["O", 0.1771, 0.0831, 0.5903], ["Si", 0.655, 0.5901, 0.8191], ["O", 0.5559, 0.887, 0.589], ["O", 0.1687, 0.9829, 0.6982], ["O", 0.1772, 0.8105, 0.7915], ["Si", 0.1797, 0.9341, 0.8304], ["O", 0.9149, 0.4658, 0.8197], ["O", 0.4443, 0.84, 0.2552], ["O", 0.8213, 0.1223, 0.5383], ["Hf", 0.8993, 0.1095, 0.717], ["O", 0.7432, 0.3116, 0.5349], ["O", 0.8558, 0.5984, 0.4191], ["O", 0.5354, 0.1037, 0.647], ["O", 0.9718, 0.4893, 0.3272], ["O", 0.412, 0.0993, 0.2903], ["Hf", 0.3308, 0.0414, 0.6394], ["Hf", 0.8376, 0.0722, 0.3324], ["O", 0.3873, 0.2149, 0.6829], ["O", 0.1695, 0.4553, 0.6597], ["O", 0.3368, 0.6345, 0.8606], ["Hf", 0.8442, 0.4799, 0.4866], ["O", 0.3326, 0.9734, 0.5589], ["O", 0.0961, 0.1957, 0.7125], ["Si", 0.3138, 0.4975, 0.4234], ["Hf", 0.6634, 0.5718, 0.4235], ["Hf", 0.8572, 0.8935, 0.8259], ["O", 0.3645, 0.3175, 0.5112], ["O", 0.697, 0.0702, 0.7484], ["O", 0.7592, 0.7868, 0.4408], ["O", 0.7138, 0.3519, 0.7053], ["Hf", 0.5509, 0.9505, 0.691], ["O", 0.7623, 0.2009, 0.8655], ["O", 0.0392, 0.9231, 0.8476], ["O", 0.0978, 0.3241, 0.5542], ["Si", 0.3113, 0.1566, 0.3023], ["O", 0.3409, 0.6239, 0.4641], ["O", 0.3104, 0.8354, 0.4797], ["O", 0.774, 0.0384, 0.4218], ["O", 0.5525, 0.0655, 0.491], ["O", 0.117, 0.3893, 0.8736], ["O", 0.3975, 0.3813, 0.7558], ["O", 0.5135, 0.5265, 0.8498], ["O", 0.6913, 0.1076, 0.3119], ["O", 0.0418, 0.8346, 0.5158], ["O", 0.2836, 0.0741, 0.8026], ["Hf", 0.0446, 0.4087, 0.3829], ["O", 0.155, 0.0299, 0.3012], ["O", 0.892, 0.9345, 0.7456], ["O", 0.3331, 0.8829, 0.6809], ["O", 0.6519, 0.8395, 0.3566], ["O", 0.4495, 0.4856, 0.4209], ["O", 0.7171, 0.9042, 0.8676], ["O", 0.919, 0.6968, 0.7232], ["O", 0.6978, 0.7238, 0.7805], ["O", 0.2568, 0.6602, 0.5721], ["Hf", 0.7457, 0.1667, 0.4781], ["O", 0.8818, 0.3446, 0.4386], ["O", 0.9371, 0.7802, 0.3063], ["Hf", 0.938, 0.3048, 0.8301], ["Hf", 0.3212, 0.4645, 0.8245], ["Si", 0.6805, 0.8713, 0.4238], ["O", 0.6042, 0.676, 0.242], ["Hf", 0.9952, 0.6551, 0.3572], ["Hf", 0.9679, 0.9122, 0.4584], ["Hf", 0.4139, 0.2738, 0.4367], ["O", 0.8319, 0.9586, 0.2699], ["O", 0.2109, 0.256, 0.825], ["Hf", 0.4492, 0.7304, 0.5374], ["Hf", 0.2454, 0.1827, 0.745], ["O", 0.2434, 0.8939, 0.8852], ["Si", 0.0366, 0.9237, 0.3401], ["O", 0.4851, 0.9477, 0.8722], ["O", 0.0089, 0.5676, 0.5345], ["O", 0.2016, 0.7597, 0.3284], ["O", 0.3258, 0.2558, 0.2501], ["O", 0.9046, 0.9762, 0.646], ["Hf", 0.6489, 0.5629, 0.5873], ["Hf", 0.9985, 0.9035, 0.5943], ["O", 0.0956, 0.6182, 0.4209], ["Hf", 0.1782, 0.2155, 0.5323], ["Hf", 0.4984, 0.9915, 0.3074], ["Hf", 0.5534, 0.3935, 0.706], ["Hf", 0.719, 0.2773, 0.6231], ["O", 0.5739, 0.8337, 0.4728], ["Hf", 0.8674, 0.5032, 0.7471], ["O", 0.8182, 0.7249, 0.6174], ["O", 0.6081, 0.3816, 0.6171], ["Hf", 0.7408, 0.7693, 0.2998], ["O", 0.0703, 0.5837, 0.717], ["O", 0.968, 0.3303, 0.7412], ["O", 0.0945, 0.1007, 0.468], ["O", 0.7316, 0.5628, 0.5138], ["O", 0.6804, 0.4878, 0.7798], ["Hf", 0.6583, 0.02, 0.8318], ["Si", 0.1137, 0.4644, 0.7193], ["O", 0.7758, 0.1203, 0.6481], ["O", 0.9127, 0.4072, 0.6289], ["O", 0.6123, 0.3742, 0.4352], ["O", 0.4471, 0.9115, 0.381], ["O", 0.7864, 0.6778, 0.8627], ["O", 0.9092, 0.113, 0.8091], ["H", 0.2262, 0.7337, 0.2937], ["H", 0.2633, 0.2888, 0.2524], ["H", 0.5438, 0.5807, 0.2473], ["H", 0.4859, 0.7864, 0.247], ["H", 0.1378, 0.4667, 0.8971], ["H", 0.7965, 0.6437, 0.8982], ["H", 0.1331, 0.1994, 0.8475], ["H", 0.3263, 0.966, 0.9011]]}, "structure_after_r2scan": {"lattice_angstrom": [[11.424, 0.0, 0.0], [-5.712, 9.894, 0.0], [0.0, 0.0, 23.85]], "sites_fractional": [["W", 0.21, 0.7368, 0.065], ["Se", 0.8778, 0.4033, 0.995], ["Se", 0.877, 0.4022, 0.1355], ["W", 0.3774, 0.071, 0.0646], ["Se", 0.0432, 0.7358, 0.9949], ["Se", 0.0444, 0.7365, 0.1356], ["W", 0.2102, 0.2361, 0.0649], ["Se", 0.8781, 0.9028, 0.9952], ["Se", 0.877, 0.9017, 0.1355], ["W", 0.3785, 0.5709, 0.0641], ["Se", 0.0423, 0.2343, 0.9954], ["Se", 0.044, 0.2356, 0.1356], ["W", 0.5451, 0.9038, 0.0646], ["Se", 0.2097, 0.5698, 0.9956], ["Se", 0.2116, 0.5701, 0.1347], ["W", 0.543, 0.4019, 0.0645], ["Se", 0.2098, 0.0694, 0.9945], ["Se", 0.2104, 0.0691, 0.1348], ["W", 0.7103, 0.737, 0.0647], ["Se", 0.3763, 0.4025, 0.9942], ["Se", 0.3777, 0.4045, 0.1342], ["W", 0.877, 0.0688, 0.0656], ["Se", 0.5448, 0.7375, 0.9937], ["Se", 0.5438, 0.7381, 0.1339], ["W", 0.7106, 0.2366, 0.0649], ["Se", 0.379, 0.9036, 0.9961], ["Se", 0.3775, 0.9046, 0.1344], ["W", 0.8784, 0.5695, 0.0655], ["Se", 0.5444, 0.2364, 0.9942], ["Se", 0.5435, 0.2365, 0.135], ["W", 0.0439, 0.9023, 0.0651], ["Se", 0.7112, 0.5692, 0.9958], ["Se", 0.7099, 0.5693, 0.1347], ["W", 0.0432, 0.4018, 0.0654], ["Se", 0.7117, 0.0702, 0.995], ["Se", 0.7101, 0.0697, 0.1354], ["Hf", 0.1298, 0.7775, 0.7061], ["O", 0.6444, 0.5864, 0.3515], ["O", 0.0416, 0.8382, 0.3966], ["O", 0.9294, 0.9666, 0.3736], ["O", 0.3211, 0.0768, 0.4542], ["O", 0.2844, 0.2191, 0.3588], ["O", 0.6512, 0.8327, 0.6772], ["Hf", 0.2572, 0.7251, 0.4019], ["Hf", 0.3658, 0.7826, 0.8253], ["O", 0.1994, 0.4643, 0.7689], ["Hf", 0.1529, 0.7573, 0.5421], ["Hf", 0.7637, 0.7514, 0.6969], ["Hf", 0.0732, 0.462, 0.5919], ["O", 0.2432, 0.5511, 0.3668], ["O", 0.9701, 0.2289, 0.3342], ["O", 0.5095, 0.5939, 0.5571], ["O", 0.6114, 0.5577, 0.6738], ["O", 0.4371, 0.7994, 0.7514], ["O", 0.107, 0.8018, 0.6174], ["Hf", 0.751, 0.9591, 0.5982], ["Si", 0.3766, 0.9983, 0.4891], ["O", 0.1507, 0.3584, 0.4341], ["O", 0.9045, 0.9665, 0.5417], ["O", 0.1676, 0.0768, 0.5934], ["Si", 0.647, 0.5432, 0.8164], ["O", 0.5439, 0.8607, 0.5932], ["O", 0.1599, 0.9676, 0.6991], ["O", 0.1858, 0.7938, 0.7889], ["Si", 0.1881, 0.9133, 0.8295], ["O", 0.9273, 0.4774, 0.8046], ["O", 0.4211, 0.8367, 0.2579], ["O", 0.7663, 0.1079, 0.5512], ["Hf", 0.8918, 0.0924, 0.7215], ["O", 0.7443, 0.314, 0.5302], ["O", 0.8062, 0.5436, 0.4113], ["O", 0.5288, 0.0846, 0.6414], ["O", 0.9541, 0.475, 0.3239], ["O", 0.3895, 0.0991, 0.2938], ["Hf", 0.3246, 0.0276, 0.6367], ["Hf", 0.8099, 0.0489, 0.336], ["O", 0.3808, 0.1953, 0.6826], ["O", 0.1702, 0.4309, 0.6547], ["O", 0.3614, 0.6225, 0.853], ["Hf", 0.8566, 0.4794, 0.4815], ["O", 0.3269, 0.9717, 0.5551], ["O", 0.0881, 0.1779, 0.7132], ["Si", 0.288, 0.498, 0.4241], ["Hf", 0.6278, 0.5401, 0.4302], ["Hf", 0.8504, 0.8329, 0.8304], ["O", 0.3191, 0.3103, 0.5173], ["O", 0.6813, 0.0327, 0.755], ["O", 0.7513, 0.7782, 0.4495], ["O", 0.6957, 0.3138, 0.6992], ["Hf", 0.5406, 0.9276, 0.6908], ["O", 0.7977, 0.2301, 0.8674], ["O", 0.041, 0.8856, 0.8472], ["O", 0.0517, 0.3098, 0.5509], ["Si", 0.2751, 0.1411, 0.3018], ["O", 0.3098, 0.6211, 0.4655], ["O", 0.2833, 0.8335, 0.475], ["O", 0.767, 0.0248, 0.4303], ["O", 0.5345, 0.059, 0.4818], ["O", 0.1351, 0.3902, 0.8765], ["O", 0.3908, 0.365, 0.753], ["O", 0.5092, 0.4808, 0.8499], ["O", 0.6665, 0.0933, 0.3213], ["O", 0.0249, 0.8254, 0.5167], ["O", 0.2815, 0.0572, 0.8022], ["Hf", 0.0211, 0.3872, 0.3778], ["O", 0.1272, 0.0, 0.3], ["O", 0.8739, 0.9123, 0.7552], ["O", 0.3262, 0.8723, 0.6765], ["O", 0.6381, 0.8289, 0.3639], ["O", 0.4213, 0.4854, 0.4242], ["O", 0.7703, 0.9165, 0.8711], ["O", 0.9144, 0.6728, 0.7132], ["O", 0.6896, 0.6824, 0.7809], ["O", 0.2467, 0.6538, 0.5733], ["Hf", 0.7289, 0.1564, 0.4797], ["O", 0.8668, 0.3256, 0.4357], ["O", 0.8998, 0.7586, 0.3079], ["Hf", 0.9669, 0.3335, 0.8263], ["Hf", 0.3223, 0.4406, 0.8233], ["Si", 0.6697, 0.8572, 0.4308], ["O", 0.5527, 0.6461, 0.2477], ["Hf", 0.9544, 0.6292, 0.3549], ["Hf", 0.9611, 0.9139, 0.4592], ["Hf", 0.3432, 0.2565, 0.4381], ["O", 0.7967, 0.9331, 0.2741], ["O", 0.1996, 0.2325, 0.8241], ["Hf", 0.4359, 0.7098, 0.5399], ["Hf", 0.2379, 0.1629, 0.7443], ["O", 0.2657, 0.8789, 0.8807], ["Si", 0.0071, 0.9017, 0.3402], ["O", 0.5201, 0.9354, 0.8592], ["O", 0.0019, 0.5645, 0.5388], ["O", 0.163, 0.7431, 0.3283], ["O", 0.2835, 0.2345, 0.2482], ["O", 0.8978, 0.9563, 0.6527], ["Hf", 0.6432, 0.5468, 0.5847], ["Hf", 0.9957, 0.8972, 0.5977], ["O", 0.052, 0.601, 0.4245], ["Hf", 0.137, 0.1964, 0.5382], ["Hf", 0.4745, 0.9887, 0.3092], ["Hf", 0.549, 0.371, 0.7016], ["Hf", 0.71, 0.2504, 0.6166], ["O", 0.5569, 0.8195, 0.4773], ["Hf", 0.871, 0.4728, 0.7278], ["O", 0.8038, 0.7222, 0.6111], ["O", 0.6015, 0.3628, 0.6128], ["Hf", 0.6979, 0.7404, 0.302], ["O", 0.0875, 0.5766, 0.7051], ["O", 0.9572, 0.3268, 0.7318], ["O", 0.1016, 0.1039, 0.4656], ["O", 0.7276, 0.5466, 0.511], ["O", 0.6737, 0.4502, 0.7732], ["Hf", 0.7134, 0.0431, 0.8389], ["Si", 0.1143, 0.446, 0.7136], ["O", 0.7704, 0.1015, 0.6546], ["O", 0.9, 0.4047, 0.6333], ["O", 0.5412, 0.3441, 0.436], ["O", 0.4147, 0.894, 0.3794], ["O", 0.7768, 0.6257, 0.8619], ["O", 0.9215, 0.1428, 0.8053], ["H", 0.1939, 0.7206, 0.2943], ["H", 0.2175, 0.2635, 0.2495], ["H", 0.4903, 0.5503, 0.2496], ["H", 0.4549, 0.777, 0.2483], ["H", 0.161, 0.4618, 0.9039], ["H", 0.7709, 0.5947, 0.9004], ["H", 0.1081, 0.1854, 0.8383], ["H", 0.3356, 0.9505, 0.9029]]}, "definitions": "The barrier for holes is the channel's valence edge less the insulator's, and that for electrons is the insulator's conduction edge less the channel's. By our own rule, the glass's valence edge passes over one filled level for every 20 anions, which in oxides usually puts it 0.2 to 0.7 eV under the highest, and with nitrogen can put it further. Its conduction edge passes over up to as many empty levels that are spread over fewer than ten atoms.", "run_times": ["r²SCAN and HSE06 on the channel in our DFT code, 2 runs (3 to 12 atoms): 24 to 45 s each on 16 vCPUs (AMD EPYC, Intel Xeon).", "melt, quench and vibrations of the glass with PET-MAD, 6 runs (105 atoms): 2,193 to 2,435 s each on 4 vCPUs (AMD EPYC).", "r²SCAN relaxation of the glass in our DFT code, 6 runs (105 atoms): 224 to 977 s each on 16 vCPUs (AMD EPYC, Intel Xeon).", "levels of the glass in our DFT code, once with HSE06 and twice with dielectric-dependent PBE0, 6 runs (105 atoms): 405 to 776 s each on 16 vCPUs (AMD EPYC, Intel Xeon).", "melt and quench of the film with PET-MAD, 16 runs (132 atoms): 1,550 to 3,351 s each on 4 vCPUs (AMD EPYC).", "relaxation of the sheet on the film with PET-MAD and D3, 16 runs (168 atoms): 387 to 884 s each on 4 vCPUs (AMD EPYC).", "r²SCAN+rVV10 relaxation of the stack in our DFT code, 15 runs (168 atoms): 100 to 203 s each on 16 vCPUs (AMD EPYC, Intel Xeon).", "r²SCAN+rVV10 relaxation of the stack in our DFT code, with no result as it stopped with an error, 2 runs: 233 to 265 s each on 16 vCPUs (AMD EPYC, Intel Xeon)."]}